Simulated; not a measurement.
{"formula": "KAu4In6", "space_group": "P-6m2", "property": "optical response and colour of a metal", "method": {"name": "r²SCAN", "program": "dft", "known_error": "In our tests on 21 metals, its reflectance near 633 nm missed the measured one by 4 percentage points in the median, but by 19 to 28 in copper, TiN and AuAl₂, and in an earlier test by 38 in VN."}, "notes": ["The spectrum is that of independent particles, without local fields or spin–orbit coupling. The free electrons' damping isn't calculated, but taken as 0.1 eV. The transitions between bands are smeared by 0.1 eV, and their lifetimes, which would smooth peaks and dips, are left out.", "A reflectance is a flat surface's at normal incidence, and the colour is that of its mirror reflection in daylight. They and ε are means over polarisations. The film is free-standing and has that mean ε, and the sunlight is AM1.5G. The sphere is far smaller than the wavelength, and a value for a range is a mean over photon energy.", "r²SCAN puts the filled d bands of Au too high, so any transitions from them begin too low, in a true metal by some tenths of an eV.", "The lowest plasmon is taken as the first energy at which ε₁ rises through zero with an ε₂ under 2, or under 5 if that zero is sharp. The strongest peak of energy loss can lie far higher. Over 8 eV ε₁ often grazes zero, so the plasmon can be many eV wide, and another zero could have counted. Its energy hasn't been tested against measurement."], "values": {"unscreened_plasma_energy_of_free_electrons_eV": 5.13, "least_unscreened_plasma_energy_over_polarisations_eV": 4.55, "polarisation_of_plasmon_and_onset": "along c", "lowest_plasmon_eV": 10.28, "interband_onset_eV": null, "reflectance_percent": {"450 nm": 71, "550 nm": 71, "633 nm": 75, "650 nm": 75}, "permittivity_at_633_nm": {"ε1": -18, "ε2": 18}, "interband_ε2": {"0.5 eV": 133, "0.75 eV": 108, "1 eV": 72, "1.25 eV": 40, "1.5 eV": 23, "2 eV": 17, "3 eV": 8.4, "5 eV": 3.0}, "plasmonic_quality_−ε1/ε2_at_633_nm": 1.0, "colour_CIELAB": {"L*": 88, "a*": 2, "b*": 1, "C*": 2}, "sunlight_absorbed_by_an_opaque_piece_percent": 23, "daylight_through_a_10_nm_film_percent": 23, "width_of_hyperbolic_range_eV": 0.0, "absorption_of_a_small_sphere_in_water_um2_per_um3": {"400 to 700 nm": 14, "700 to 1350 nm": 2.4}, "mean_interband_ε2_from_800_to_2500_nm": 73}, "structure": {"cell": {"a": 8.132, "c": 4.477}, "sites": [["K", "1a", 0, 0, 0], ["Au", "1c", "1/3", "2/3", 0], ["Au", "3k", 0.7963, 0.2037, 0.5], ["In", "3j", 0.5345, 0.4655, 0], ["In", "3k", 0.1959, 0.8041, 0.5]], "relaxed_in": "r²SCAN", "starting_structure": "a measured one from the Crystallography Open Database"}, "ground_state": {"method": "r²SCAN", "program": "dft", "energy_above_hull_meV_per_atom": 7, "magnetic_order": "none"}, "notes_on_the_results": {"notes": ["The free electrons' plasma energy is 5.13 eV (4.6 across c and 6.1 along c). The plasmon is given for light polarised along c, where the crystal conducts best. With the transitions between bands, the lowest plasmon lies at 10.28 eV, where that polarisation's ε₁ rises through zero and ε₂, with the free electrons' part, is 1.1.", "For light polarised along c, the ε₂ of the transitions between bands is already over 1 at 0.3 eV, the lowest energy that is looked at, so no onset is given. A clear window, in which it stays under 1 just above the plasmon, is looked for only where the plasmon lies under 5 eV.", "At 633 nm, depending on the polarisation, it reflects 75% across c and 73% along c, a contrast of 2 points.", "The absorption of a small sphere of it in water has no strong, clear peak between 0.5 and 5 eV, but rises to 172 μm² per μm³ by 5 eV. The sphere's plasmon needs ε₁ near −3.5 and a small ε₂."]}, "run_times": {"this_property": ["r²SCAN single point with independent-particle optics (11 atoms, 270 k-points, 72 empty bands): 60 min on 4 vCPUs (AMD EPYC)."]}}